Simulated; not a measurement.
{"formula": "WMo14Al", "space_group": "P4/mmm", "property": "optical response and colour of a metal", "method": {"name": "r²SCAN", "program": "dft", "known_error": "In our tests on 21 metals, its reflectance near 633 nm missed the measured one by 4 percentage points in the median, but by 19 to 28 in copper, TiN and AuAl₂, and in an earlier test by 38 in VN."}, "notes": ["The spectrum is that of independent particles, without local fields or spin–orbit coupling. The free electrons' damping isn't calculated, but taken as 0.1 eV. The transitions between bands are smeared by 0.1 eV, and their lifetimes, which would smooth peaks and dips, are left out.", "A reflectance is a flat surface's at normal incidence, and the colour is that of its mirror reflection in daylight. They and ε are means over polarisations. The film is free-standing and has that mean ε, and the sunlight is AM1.5G. The sphere is far smaller than the wavelength, and a value for a range is a mean over photon energy. The dip is the lowest clear local minimum from 390 to 750 nm, and its place is only rough.", "The lowest plasmon is taken as the first energy at which ε₁ rises through zero with an ε₂ under 2, or under 5 if that zero is sharp. The strongest peak of energy loss can lie far higher. Over 8 eV ε₁ often grazes zero, so the plasmon can be many eV wide, and another zero could have counted. Its energy hasn't been tested against measurement."], "structure": {"cell": {"a": 6.291, "c": 6.297}, "sites": [["W", "1a", 0, 0, 0], ["Mo", "1b", 0, 0, 0.5], ["Mo", "1d", 0.5, 0.5, 0.5], ["Mo", "2e", 0, 0.5, 0.5], ["Mo", "2f", 0, 0.5, 0], ["Mo", "8r", 0.2483, 0.2483, 0.2522], ["Al", "1c", 0.5, 0.5, 0]], "relaxed_in": "r²SCAN", "starting_structure": "a calculated one from the Alexandria database"}, "values": {"unscreened_plasma_energy_of_free_electrons_eV": 4.54, "polarisation_of_plasmon_and_onset": "none, as they are those of the mean ε", "lowest_plasmon_eV": 15.7, "interband_onset_eV": null, "reflectance_percent": {"450 nm": 58, "550 nm": 57, "633 nm": 63, "650 nm": 64}, "permittivity_at_633_nm": {"ε1": -4.3, "ε2": 31}, "dip_in_reflectance": {"wavelength_nm": 500, "reflectance_percent": 56}, "interband_ε2": {"0.5 eV": 90, "0.75 eV": 59, "1 eV": 86, "1.25 eV": 46, "1.5 eV": 33, "2 eV": 30, "3 eV": 27, "5 eV": 19}, "plasmonic_quality_−ε1/ε2_at_633_nm": 0.14, "colour_CIELAB": {"L*": 81, "a*": 3, "b*": 1, "C*": 3}, "sunlight_absorbed_by_an_opaque_piece_percent": 34, "daylight_through_a_10_nm_film_percent": 16, "width_of_hyperbolic_range_eV": 0.0, "absorption_of_a_small_sphere_in_water_um2_per_um3": {"400 to 700 nm": 9.2, "700 to 1350 nm": 3.2}, "mean_interband_ε2_from_800_to_2500_nm": 59}, "ground_state": {"method": "r²SCAN", "program": "dft", "energy_above_hull_meV_per_atom": 42, "magnetic_order": "none"}, "notes_on_the_results": {"notes": ["The free electrons' plasma energy is 4.54 eV (4.5 across c and 4.6 along c). The mean ε₁ first rises through zero at 0.86 eV, but with an ε₂ of 67 that is too damped to count as a plasmon. The lowest zero that is sharp, or has little loss, is the plasmon at 15.70 eV.", "The mean ε₂ of the transitions between bands is already over 1 at 0.3 eV, the lowest energy that is looked at, so no onset is given. A clear window, in which it stays under 1 just above the plasmon, is looked for only where the plasmon lies under 5 eV.", "The absorption of a small sphere of it in water has no strong, clear peak between 0.5 and 5 eV, but rises to 25 μm² per μm³ by 5 eV. The sphere's plasmon needs ε₁ near −3.5 and a small ε₂."]}, "run_times": {"this_property": ["r²SCAN single point with independent-particle optics (16 atoms, 250 k-points, 259 bands, k·p interpolation between the k-points): 5.6 min on 4 vCPUs (Intel Xeon)."]}}